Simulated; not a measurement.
{"formula": "Ti2NiPdCu2Al2", "space_group": "P-4m2", "property": "plasma frequency and Fermi velocity", "method": {"name": "r²SCAN", "program": "The DFT code and BoltzTraP2 26.3.1", "known_error": "In our tests on 28 metals, its plasma frequencies missed the measured ones by 13% in the median and were mostly too high, most of all in the magnets Fe and FeSn, at 1.7 and 2.6 times the measured."}, "notes": ["BoltzTraP2 interpolated the bands from 189 irreducible k-points. The sums over the Fermi surface are at 300 K, without spin–orbit coupling. The plasma frequency is Drude's, unscreened. All electrons are taken to have one mean free path λ, which isn't calculated. Correlations that make electrons heavier are left out."], "structure": {"cell": {"a": 4.225, "c": 6.078}, "sites": [["Ti", "2g", 0, 0.5, 0.2363], ["Ni", "1a", 0, 0, 0], ["Pd", "1c", 0.5, 0.5, 0.5], ["Cu", "1b", 0.5, 0.5, 0], ["Cu", "1d", 0, 0, 0.5], ["Al", "2g", 0, 0.5, 0.7566]], "relaxed_in": "r²SCAN", "starting_structure": "a calculated one from the Open Quantum Materials Database"}, "values": {"plasma_frequency_eV": 3.16, "rms_fermi_velocity_1e5_m_per_s": 3.46, "resistivity_times_mean_free_path_1e-16_ohm_m2": 17.8, "lowest_plasma_frequency_eV": 3.13, "highest_plasma_frequency_eV": 3.18, "resistivity_times_mean_free_path_along_best_axis_1e-16_ohm_m2": 17.5, "resistivity_times_mean_free_path_along_worst_axis_1e-16_ohm_m2": 18.4}, "ground_state": {"method": "r²SCAN", "program": "dft", "energy_above_hull_meV_per_atom": 1, "magnetic_order": "none"}, "notes_on_the_results": {"notes": ["The plasma frequency is 3.18 eV in the ab plane and 3.13 along c, with a root mean square of 3.16. On their own k-mesh, these sums have 0.43 states per eV and atom at the Fermi level.", "The resistivity times λ is 17.5 × 10⁻¹⁶ Ω m² in the ab plane and 18.4 along c, with a harmonic mean of 17.8."]}, "run_times": {"this_property": ["r²SCAN single point with band energies, 2 runs (8 atoms, 392 k-points): 22 s (bands at 75 k-points) and 32 s (bands at 189 k-points) on 4 vCPUs (AMD EPYC).", "r²SCAN single point with band energies (8 atoms, 392 k-points, bands at 320 k-points): 13 s on 16 vCPUs (AMD EPYC).", "BoltzTraP2, band interpolation and Boltzmann transport, 2 runs (8 atoms, 6 bands): 5 s (75 irreducible k-points) and 5 s (189 irreducible k-points) on 4 vCPUs (AMD EPYC).", "Together these used 7.7 vCPU-minutes."]}}